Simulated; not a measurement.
{"formula": "Al2GeO4F2", "space_group": "Pnma", "property": "point defect", "of": {"defect": "S on F's site"}, "method": {"name": "r²SCAN supercell at one k-point, searched from several starting structures in PBEsol, relaxed in VASP, given its energies by single points in our DFT code, corrected for its size, and set against HSE06's band edges", "program": "VASP 6.6.1 for the supercells' structures, with our DFT code for their energies, our DFT code for the band edges and the permittivity, and pydefect 0.10.1 for the correction", "known_error": "Twenty-four acceptors' levels were 0.26 eV from measured ones on average, and mostly too deep; formation energies were 0.5 eV off for Schottky and Frenkel pairs, nearly all in halides, and a like calculation of neutral oxygen vacancies was 0.8 eV off. All those tests but the oxygen vacancies' had VASP's energies for the supercells, and not our DFT code's. The cells weren't relaxed again in our DFT code, which would usually change the energies only slightly. A capture's relaxation and emission peak are more sensitive to that."}, "notes": ["Charges from +3 to −1 were calculated, in a supercell of 72 atoms whose images lie 9.5 Å apart. There, at one mean-value k-point, away from Γ, VASP relaxed 16 defect structures with PBEsol, and then, with r²SCAN, the best at each charge that the defect held. A relaxation stops, often at its first step in the second functional, once it is predicted to gain under 4 meV more in the first or 8 meV in the second, and that gain is counted. One that runs out of steps may have up to 50 meV left. The size correction (after Kumagai and Oba) uses a static permittivity of 6.6 to 7.0 by axis.", "The remaining notes are on the crystal's structure and ground state.", "The gap in r²SCAN is typically 20 to 30% too narrow, by our tests."], "structure": {"cell": {"a": 8.988, "b": 8.529, "c": 4.758}, "sites": [["Al", "8d", 0.131, 0.082, 0.093], ["Ge", "4c", 0.4399, 0.25, 0.9003], ["O", "4c", 0.0345, 0.25, 0.2786], ["O", "4c", 0.2462, 0.25, 0.9563], ["O", "8d", 0.0088, 0.5838, 0.2063], ["F", "8d", 0.249, 0.5534, 0.8959]], "relaxed_in": "r²SCAN", "starting_structure": "a measured one from the Crystallography Open Database"}, "values": {"host_band_gap_eV": 6.47, "stable_charges": [3, 2, 1, 0, -1], "further_charges_may_be_stable": true, "transition_levels": [{"charges": "+3/+2", "above_valence_band_eV": 1.56, "below_conduction_band_eV": 4.9}, {"charges": "+2/+1", "above_valence_band_eV": 1.64, "below_conduction_band_eV": 4.82}, {"charges": "+1/0", "above_valence_band_eV": 2.3, "below_conduction_band_eV": 4.17}, {"charges": "0/-1", "above_valence_band_eV": 3.91, "below_conduction_band_eV": 2.55}], "formation_energy_with_fermi_level_at_valence_band_top_eV": {"+3": null, "+2": -0.24, "+1": null, "0": 3.71, "-1": 7.62}, "formation_energy_with_fermi_level_in_mid_gap_eV": 3.71, "growth_for_these_energies": {"favours_the_defect": "most", "chemical_potentials_from_elements_at_0_K_eV": {"S": 0.0, "F": -3.71}, "in_equilibrium_with": ["elemental S", "solid Al₂GeO₅ (structure by analogy)", "solid Al₂O₃ from the Materials Project", "solid GeS₂ from the Materials Project"]}, "unpaired_electrons": {"+3": null, "+2": 1, "+1": null, "0": 1, "-1": 0}, "capture_of_a_carrier": {"charge_before": -1, "captures": "hole", "zero_phonon_line_eV": 3.91, "relaxation_energy_eV": 1.02, "mean_phonon_energy_meV": 70, "huang_rhys_factor": 14.5, "classical_barrier_to_nonradiative_capture_eV": 2.05, "emission_peak_if_radiative_eV": 2.89, "emission_width_at_300_K_eV": 0.67}}, "ground_state": {"method": "r²SCAN", "program": "our DFT code", "energy_above_hull_meV_per_atom": 0, "magnetic_order": "none"}, "notes_on_the_results": {"notes": ["Aligned by the mean electrostatic potential, HSE06's valence-band top lies 0.92 eV below r²SCAN's, and its conduction-band bottom 0.30 eV above r²SCAN's, whose gap is 5.25 eV with the supercell's settings. Unless it is said below, a deep level stays put while those edges move, so its depth changes by that edge's shift.", "The formation energies and levels are from single points in our DFT code with r²SCAN, at the same k-point, on the structures that VASP relaxed: the perfect cell's and the defect's at charges of +3, +2, +1, 0 and −1. The elements' energies are our DFT code's too, as the chemical potentials are. The structures, the spins, the orbitals that decide which states count and the relaxation that follows a capture are VASP's. So are r²SCAN's own gap and band edges above, and the energy by which the perfect crystal traps a carrier, which therefore compares only roughly with the energies here.", "At a charge of −1, it has 2 Al at 2.17 Å, where F had 2 Al at 1.82 Å, and lies 0.6 Å off the site. At a charge of 0, with one unpaired electron and 72% of the atoms' spin on one S, it has 2 Al at 2.22 Å and 2 O at 2.68 Å, where F had 2 Al at 1.82 Å and 2 O at 2.63 Å, and lies 0.6 Å off the site. At a charge of +1, it has 1 O at 1.78 Å, where F had 2 Al at 1.82 Å (of which 2 Al are now 2.34 Å away), and lies 0.9 Å off the site, and one O atom has moved 0.7 Å towards the defect's site. At a charge of +2, with one unpaired electron and 78% of the atoms' spin on one S and one O, it has 1 O at 1.73 Å, where F had 2 Al at 1.82 Å (of which 2 Al are now 2.57 Å away), and lies 1.2 Å off the site. At a charge of +3, it has 2 O at 1.70 to 1.76 Å, where F had 2 Al at 1.82 Å (of which 2 Al are now 2.61 to 2.83 Å away), and lies 1.4 Å off the site.", "At a charge of −1 the defect can capture a hole from the valence-band top, which frees 3.91 eV. The atoms then move, by 1.5 amu^½ Å in mass-weighted distance, and give 1.02 eV to phonons, so the emission peaks at 2.89 eV. Of that relaxation, 0.46 eV is the correction for the cell's size, mostly for the ions' polarisation beyond it. The motion and its forces are only those within the cell. By the forces that set off that motion, the phonons' mean energy is 70 meV, and so the Huang–Rhys factor is 15. That makes the band 0.63 eV wide at half its height in the cold, and 0.67 eV at 300 K. The two states' parabolas cross 2.1 eV up, which is the classical barrier to capture without light. Any error in HSE06's gap passes into these energies. Stiff modes rule the phonons' mean energy, so the Huang–Rhys factor is a lower bound. The hole is taken from its band's edge, though by this method it first traps itself in this crystal, by 0.92 eV, which would lower the zero-phonon line by as much. In our tests in GaN, this method's emission peaks were 0.15 to 0.9 eV too low.", "F₂ and O₂ are taken as no richer than at 1000 K and 1 bar, and all else is at 0 K. With the Fermi level near enough to the valence-band top its energy is below zero, so it would form until it had pushed the Fermi level back.", "The size correction reaches 3.1 eV, so the energy at a charge of +3 is less sure. The charge +2 is stable by only 0.04 eV, which is within this method's error, so it may not be stable at all. No charge more positive than +3 was calculated, though it may reach one, so a level may be missing, and the formation energy too high. Only the nearest neighbours are listed, so longer bonds may be left out. HSE06 often makes so wide a gap too narrow, by a few tenths of an eV or, in the widest, by over 2 eV, so levels may lie further from one edge or both than is given, and one just inside the true gap may be missed. The edges' error also passes into the formation energies of charged states, and of those with a shallow or localised carrier.", "With two or more holes, this defect may have a lower structure than the search found, since the atoms around it can then bond or move in more ways than were tried. So the values that this is likeliest to change aren't given, and the others are for the structures that were found."]}, "run_times": {"this_property": ["Our DFT code, r²SCAN single point (36 atoms, 24 k-points): 13 s on 4 vCPUs (AMD EPYC).", "Our DFT code, HSE06 single point (36 atoms, 16 k-points): 64 s on 16 vCPUs (AMD EPYC).", "Our DFT code, r²SCAN single point with band energies (36 atoms, 54 k-points, bands at 4 k-points): 11 s on 16 vCPUs (AMD EPYC).", "Our DFT code, r²SCAN DFPT Γ-point phonons, permittivity and Born charges with their ground state (36 atoms, 24 k-points, further k-points of its own for the field's response): 81 s on 16 vCPUs (AMD EPYC).", "pydefect, finite-size charge corrections, 18 runs: 2 to 3 s each on 4 vCPUs (AMD EPYC), summing to 37 s.", "Our DFT code, r²SCAN single point, 6 runs (72 atoms, 1 k-point): from 20 s (charged cell) to 50 s on 4 vCPUs (Intel Xeon), summing to 3.4 min.", "Its runs, timed or not, include those on the perfect crystal, and any on an element, but not those behind its hull of competing phases."]}}